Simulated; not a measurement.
{"step": "H in the O vacancy + H on a nearby anion → the vacancy + H₂, in a cell of charge +2", "site": "a vacancy of O", "place": "1.0 Å into the amorphous Al₂O₃ from interface 1, the upper cation-terminated (001) face of In₀.₅Ga₀.₅As under Al₂O₃", "stack": "Al₂O₃ on cation-terminated In₀.₅Ga₀.₅As(001)", "series": ["the reactions of one O vacancy (at O137, a vacancy of O) in a stack of Al₂O₃ on cation-terminated In₀.₅Ga₀.₅As(001), by the reagent", "the step H in the O vacancy + H on a nearby anion → the vacancy + H₂, in a cell of charge +2, at the O vacancy of amorphous Al₂O₃ in a stack of Al₂O₃ on cation-terminated In₀.₅Ga₀.₅As(001), by its depth at interface 1, the upper cation-terminated (001) face of In₀.₅Ga₀.₅As under Al₂O₃"], "model": "The clean cell has 262 atoms and is 11.8 × 11.7 Å in the plane. It repeats 19 Å of In₀.₅Ga₀.₅As and 13 Å of amorphous Al₂O₃, with no vacuum. The cell is a periodic stack of 19 Å of In₀.₅Ga₀.₅As(001), at its own r²SCAN lattice in the plane, and 13 Å of amorphous Al₂O₃, of about 3.2 g/cm³. The alloy is ordered, with In and Ga in alternate planes that are normal to the interface. The channel's two faces have 19 In–O, 14 Ga–O and 2 Ga–H bonds. The film has just enough oxygen to close every shell. The learned potentials NEP89 and PET-MAD melted the film and cooled it over about 140 ps, with restraints that kept the faces' chosen bonds, the layers and a small dipole, and kept it from crystallising. It was chosen from several such quenches for a clean gap and a weak field in the channel, in r²SCAN. r²SCAN made and undid 12 defects in it, to let it settle, and relaxed its atoms and its period. A real interface has many local structures, and this is only one model. The disorder of so small a cell leaves a built-in field of about 0.5 V/nm in the film, in HSE06, which shifts its levels with depth.", "method": "Plane-wave PAW DFT in our DFT code, with waves that fade out about a cutoff of 510 eV and end at 561, the one k-point (¼, ¼, ¼) and 0.01 eV of Gaussian smearing. A model of springs sketched routes for this step, with its possible partners and the sides from which they meet. A learned potential followed those, and proposed 4 routes. The meta-GGA r²SCAN took a single point at each one's top, and relaxed the ends of the lowest 2, with all atoms free in a fixed lattice. It ran a climbing-image nudged elastic band of five inner images on 1 of them. That path dipped under an end, so it was run again from the dip. The screened hybrid HSE06 then relaxed that route's ends and band again. The values in the double range-separated hybrid HISS are single points on HSE06's structures. A charge's periodic images are removed by this study's own solution of Komsa and Pasquarello's model for layered dielectrics. A band edge is the bulk's in the same functional, lined up by the potential in its layer. Every functional's start, top and end were solved with a search for lower electronic states. This is one step at one site of one model, and another mechanism can be lower. The energies have no vibrations, tunnelling or temperature.", "known_errors": "Against 10 measured activation energies of H₂'s reaction with dangling bonds and of the H's loss, with zero-point terms, HSE06 was 0.35 eV off on average (16% of their size). That missed our marks, but beat predicting no change between like cases. The others' mean misses were: HISS 0.36 eV (17%), r²SCAN 0.39 eV (18%). At the Si and Ge of a channel, its barriers counted from H₂ in the gas were on average 0.33 eV too low (21%), and its energies to free an H atom 0.48 eV too high (18%). Some of the measured barriers count from H₂ dissolved in the oxide, which could move that first error by 0.1 eV (6%) either way. Those are all in Si, SiGe, SiC or SiO₂, and no other material's, passivant's or step's energy was checked. In 162 cases drawn at random, a wider search from another seed found a top over 0.1 eV lower in r²SCAN for 11, by up to 1.05 eV (65% of its barrier). In 124 cases, VASP's r²SCAN barrier on the same structures differed by 0.01 eV on average (0.9%).", "conventions": "The reaction energy is the end's less the start's. Each is this route's own local minimum, with the reactants or the products side by side, and their lowest form can lie well under it. Atoms keep their numbers in the clean stack, but for added ones and the site's own H, which follow those, and z runs across the layers. Each near atom is given in one periodic image, so a bond may cross the cell's edge. An IAO charge is an atom's charge in our DFT code's intrinsic atomic orbitals. This thin cell's gap is wider than the bulk's, so it can hold a carrier on atoms that it would leave in a thick layer.", "bonds_in_HSE06": {"broken": ["In99–O184", "In103–O115", "O110–H264", "O167–Al241", "Al234–H263"], "formed": ["O110–Al210", "O115–Al234", "Al143–O184", "H263–H264"]}, "barrier_eV": {"HSE06": 0.73, "HISS": 0.9, "r²SCAN": 0.6}, "reverse_barrier_eV": {"HSE06": 0.32, "HISS": 0.39, "r²SCAN": 0.32}, "reaction_energy_eV": {"HSE06": 0.41, "HISS": 0.5, "r²SCAN": 0.28}, "agreement_of_the_functionals": {"spread_of_the_barrier": "0.30 eV, or 41% of HSE06's barrier", "all_give_the_reaction_energy_one_sign": true}, "paths": {"HSE06": {"distance_along_it_angstrom": [0.0, 0.83, 2.06, 2.24, 2.97, 4.45, 4.69], "uncorrected_energy_eV": [0.0, 0.0, 0.2, 0.27, 0.73, 0.4, 0.39], "lengths_angstrom": {"In99–O184": [2.36, 2.81, 2.84, 2.85, 2.92, 2.97, 2.96], "In103–O115": [2.14, 2.14, 2.17, 2.2, 2.38, 2.61, 2.58], "O110–Al210": [3.1, 3.1, 3.13, 3.14, 3.14, 2.02, 2.02], "O110–H264": [0.98, 0.98, 0.99, 1.0, 1.36, 2.63, 2.55], "O115–Al234": [3.11, 3.06, 2.62, 2.49, 2.01, 1.9, 1.9], "Al143–O184": [2.58, 2.04, 2.02, 2.01, 1.97, 1.96, 1.96], "O167–Al241": [2.09, 2.08, 2.55, 2.62, 2.78, 2.91, 2.91], "Al234–H263": [1.59, 1.59, 1.6, 1.61, 1.79, 2.28, 2.27], "Al248–H263": [2.97, 2.94, 2.96, 2.97, 2.98, 3.07, 3.24], "H263–H264": [1.54, 1.53, 1.45, 1.43, 0.91, 0.75, 0.75]}}, "r²SCAN": {"distance_along_it_angstrom": [0.0, 0.89, 1.38, 2.11, 2.79, 4.05, 4.32], "uncorrected_energy_eV": [0.0, 0.02, 0.08, 0.27, 0.6, 0.29, 0.27], "lengths_angstrom": {"In99–O184": [2.36, 2.77, 2.79, 2.84, 2.91, 2.95, 2.95], "In103–O115": [2.15, 2.15, 2.15, 2.21, 2.38, 2.52, 2.54], "O110–Al210": [3.1, 3.11, 3.12, 3.15, 3.14, 2.12, 2.03], "O110–H264": [0.99, 0.99, 1.0, 1.01, 1.35, 2.48, 2.57], "O115–Al234": [3.11, 3.02, 2.89, 2.45, 2.01, 1.91, 1.91], "Al143–O184": [2.59, 2.06, 2.05, 2.01, 1.98, 1.97, 1.96], "O167–Al241": [2.09, 2.14, 2.32, 2.62, 2.77, 2.87, 2.89], "Al234–H263": [1.59, 1.59, 1.59, 1.61, 1.78, 2.21, 2.24], "Al248–H263": [2.97, 2.93, 2.92, 2.97, 2.97, 3.33, 3.26], "H263–H264": [1.52, 1.51, 1.48, 1.41, 0.92, 0.76, 0.75]}}}, "hydrogen's_vibrations_in_r²SCAN": {"moving_atoms_with_all_others_held": ["H263", "H264"], "harmonic_modes_per_cm": {"start": [592, 711, 828, 1152, 1860, 3142], "top": ["371i", 641, 1053, 1204, 1529, 2103], "end": [313, 377, 534, 691, 799, 4194]}, "zero_point_energy_to_add_eV": {"barrier": {"H": -0.109, "D": -0.077}, "reverse_barrier": {"H": -0.023, "D": -0.017}, "reaction_energy": {"H": -0.085, "D": -0.06}}}, "rates": {"about": "Estimates as (kT/h) exp(−barrier/kT), with any zero-point term above, and with no entropy or tunnelling. They are for atoms that already lie as at that end, so the supply of a reactant isn't in them. A barrier under 0.15 eV has none, nor has a path with no top between its ends, or an end that is held or that lies over a dip. The isotope ratio is from the harmonic partition functions of the modes above. An error of 0.1 eV is a factor of 18 at 125 °C, and of 6 at 400 °C.", "forward at 125 °C": {"log10_per_second": {"HSE06": 5.1, "HISS": 2.9, "r²SCAN": 6.7}, "spread_in_decades": 3.8, "rate_over_that_with_D_for_every_moving_H": 2.9}, "forward at 400 °C": {"log10_per_second": {"HSE06": 8.5, "HISS": 7.2, "r²SCAN": 9.5}, "spread_in_decades": 2.3, "rate_over_that_with_D_for_every_moving_H": 2.1}, "reverse at 125 °C": {"log10_per_second": {"HSE06": 9.2, "HISS": 8.3, "r²SCAN": 9.2}, "spread_in_decades": 0.9, "rate_over_that_with_D_for_every_moving_H": 2.0}, "reverse at 400 °C": {"log10_per_second": {"HSE06": 10.9, "HISS": 10.4, "r²SCAN": 10.9}, "spread_in_decades": 0.5, "rate_over_that_with_D_for_every_moving_H": 1.9}}, "electrons_in_HSE06": {"gap of In₀.₅Ga₀.₅As, eV": 0.52, "start": {"iao_charges": {"H263": -0.26, "H264": 0.38, "Al234": 1.15, "Al248": 1.32, "O110": -0.75}}, "top": {"iao_charges": {"H263": -0.16, "H264": 0.24, "Al234": 1.26, "Al248": 1.27, "O110": -0.82}}, "end": {"iao_charges": {"H263": 0.06, "H264": 0.03, "Al234": 1.33, "Al248": 1.26, "O110": -0.85}}}, "ends_in_HSE06": {"start": [{"atom": "H263", "bonds_angstrom": {"Al234": 1.59}}, {"atom": "H264", "bonds_angstrom": {"O110": 0.984}}, {"atom": "Al234", "bonds_angstrom": {"H263": 1.59, "O238": 1.732, "O257": 1.748, "O171": 1.79}, "bond_angles_degrees": [101.4, 104.4, 108.5, 109.5, 110.9, 120.9]}, {"atom": "Al248", "bonds_angstrom": {"O167": 1.723, "O176": 1.742, "O115": 1.769, "O110": 1.829}, "bond_angles_degrees": [93.7, 99.6, 102.8, 108.7, 120.8, 132.6]}, {"atom": "O110", "bonds_angstrom": {"H264": 0.984, "Al248": 1.829, "Ga98": 2.03}, "bond_angles_degrees": [98.1, 101.3, 154.1]}], "end": [{"atom": "H263", "bonds_angstrom": {"H264": 0.754}}, {"atom": "H264", "bonds_angstrom": {"H263": 0.754}}, {"atom": "Al234", "bonds_angstrom": {"O238": 1.726, "O257": 1.744, "O171": 1.775, "O115": 1.903}, "bond_angles_degrees": [84.9, 101.5, 102.8, 105.5, 122.5, 131.8]}, {"atom": "Al248", "bonds_angstrom": {"O167": 1.693, "O110": 1.745, "O176": 1.753, "O115": 1.847}, "bond_angles_degrees": [91.4, 100.4, 103.1, 110.7, 122.9, 124.4]}, {"atom": "O110", "bonds_angstrom": {"Al248": 1.745, "Ga98": 1.881, "Al210": 2.025}, "bond_angles_degrees": [89.7, 111.6, 158.4]}]}, "near_atoms_in_HSE06_angstrom": {"start": {"H264": [0.41, -0.43, -0.26], "H263": [0.02, 0.91, 0.38], "O110": [0.9, -1.27, -0.42], "Al234": [-0.15, 1.42, 1.87], "Al248": [2.11, -1.12, 0.94], "O115": [2.64, 0.56, 0.81], "Ga98": [-0.42, -2.29, -1.59], "O111": [-2.69, -0.61, 0.64], "O171": [-1.19, 0.31, 2.81], "O176": [1.12, -1.64, 2.28], "In103": [2.96, 1.15, -1.22], "O105": [-1.82, 2.66, -0.86], "In99": [-3.08, 0.97, -0.82], "O134": [-1.07, -2.43, 2.12], "As89": [-1.73, -0.51, -2.63], "O238": [-1.02, 2.92, 1.88], "Al202": [-2.88, 0.26, 2.16], "O107": [-1.76, -3.11, -0.51], "Al252": [-0.34, -1.22, 3.4], "O257": [1.23, 1.58, 2.93], "Al210": [0.45, -3.29, 1.89], "Al143": [-1.97, 3.65, 0.56], "O167": [3.46, -2.09, 1.42], "O184": [-3.44, 1.7, 1.4], "Al170": [2.88, 1.44, 2.34], "Ga100": [-0.49, 3.76, -1.64], "O113": [0.87, -4.5, 0.71], "O229": [3.64, 0.19, 3.36], "Al154": [0.54, 1.24, 4.78], "Al130": [3.93, -1.53, 3.04], "Al196": [-1.09, 3.84, 3.38], "O224": [-0.39, 2.76, 4.59], "Al241": [4.77, -3.69, 1.66]}, "top, those over 0.1 Å from the start": {"H264": [0.0, 0.0, 0.0], "H263": [-0.39, 0.79, 0.22], "O110": [0.67, -1.14, -0.34], "Al234": [0.18, 1.35, 1.82], "Al248": [1.89, -1.0, 0.9], "O115": [1.96, 0.85, 1.0], "Ga98": [-0.37, -2.21, -1.52], "O171": [-0.97, 0.25, 2.68], "O176": [1.21, -1.8, 2.31], "In103": [2.74, 1.19, -1.22], "O105": [-1.89, 2.51, -0.86], "In99": [-3.03, 0.78, -1.11], "As89": [-1.7, -0.63, -2.81], "O238": [-0.76, 2.82, 1.83], "Al202": [-2.7, 0.29, 2.13], "O257": [1.27, 1.72, 3.18], "Al143": [-2.1, 3.28, 0.69], "O167": [3.5, -1.47, 1.12], "O184": [-3.12, 1.86, 1.6], "Al170": [2.85, 1.52, 2.5], "Ga100": [-0.65, 3.77, -1.57], "O113": [0.77, -4.6, 0.69], "Al130": [3.93, -1.47, 2.81], "Al196": [-0.98, 3.73, 3.34], "O224": [-0.43, 2.76, 4.69], "Al241": [4.93, -3.8, 1.64]}, "end, those over 0.1 Å from the start": {"H264": [-0.44, 0.31, 0.16], "H263": [-0.45, 1.0, -0.14], "O110": [0.77, -1.93, 0.01], "Al234": [0.22, 1.42, 1.99], "Al248": [1.88, -0.97, 0.96], "O115": [1.78, 0.87, 1.05], "Ga98": [-0.32, -2.41, -1.45], "O171": [-0.94, 0.26, 2.67], "O176": [1.29, -1.7, 2.45], "In103": [2.79, 1.2, -1.3], "O105": [-1.85, 2.47, -0.82], "In99": [-3.05, 0.75, -1.11], "O134": [-1.02, -2.35, 2.07], "As89": [-1.6, -0.69, -2.71], "O238": [-0.75, 2.84, 1.88], "Al202": [-2.68, 0.29, 2.14], "Al252": [-0.21, -1.26, 3.44], "O257": [1.32, 1.79, 3.29], "Al210": [0.49, -3.16, 1.59], "Al143": [-2.09, 3.28, 0.71], "O167": [3.54, -1.28, 1.11], "O184": [-3.09, 1.86, 1.63], "Al170": [2.85, 1.52, 2.52], "Ga100": [-0.66, 3.77, -1.56], "O113": [0.81, -4.64, 0.62], "Al154": [0.54, 1.3, 4.94], "Al130": [3.92, -1.43, 2.8], "Al196": [-0.99, 3.79, 3.39], "O224": [-0.46, 2.78, 4.72], "Al241": [4.93, -3.78, 1.63]}}, "run_times": ["r²SCAN relaxation in our DFT code (262 atoms): 176 s on 16 vCPUs (AMD EPYC).", "r²SCAN single point with a search for lower states in our DFT code, 4 runs (262 to 263 atoms): 114 to 229 s each on 32 vCPUs (AMD EPYC, AMD EPYC 9755).", "sketches of the reaction's routes from a model of springs: 7 s on 2 vCPUs (Intel Xeon).", "searches for saddles and their ends with a learned potential, and not DFT (263 atoms): 150 s on one shared H100.", "r²SCAN single point in our DFT code, 4 runs (263 atoms): 70 to 222 s each on 16 vCPUs (AMD EPYC, Intel Xeon).", "r²SCAN relaxation of a reaction's end in our DFT code, 6 runs (263 atoms): 141 to 416 s each on 16 vCPUs (AMD EPYC, Intel Xeon, Intel Xeon 6975P-C).", "r²SCAN elastic band in our DFT code, 2 runs (263 atoms): 800 to 2,420 s each on 32 vCPUs (AMD EPYC, Intel Xeon).", "HSE06 relaxation in our DFT code (262 atoms): 330 s on 32 vCPUs (AMD EPYC).", "HSE06 single point with a search for lower states in our DFT code (262 atoms): 55 s on one H200.", "HSE06 relaxation of a reaction's end in our DFT code, 2 runs (263 atoms): 300 to 396 s each on 32 vCPUs (AMD EPYC, Intel Xeon).", "HSE06 elastic band in our DFT code (263 atoms): 197 s on one H100.", "HSE06 single point with a search for lower states in our DFT code, 3 runs (263 atoms): 54 to 55 s each on one H100.", "HISS single point with a search for lower states in our DFT code, 4 runs (262 to 263 atoms): 69 to 74 s each on one H100.", "r²SCAN displacements of hydrogen in our DFT code, 3 runs (263 atoms): 554 to 1,059 s each on 16 vCPUs (AMD EPYC, Intel Xeon, Intel Xeon 6975P-C)."]}